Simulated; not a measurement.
{"conductor": "NiAl (CsCl type)", "boundary": "Σ5 (210)[001] symmetric tilt boundary", "disorientation_deg": 36.9, "guest": "Cu in place of Ni", "series": ["The resistance that guests add to the Σ5 (210)[001] symmetric tilt boundary of NiAl (CsCl type)", "The resistance that Cu adds to conductors' grain boundaries"], "method": "Landauer transmission at zero bias between two semi-infinite perfect crystals, from plane-wave PAW DFT in our DFT code, in r²SCAN, PBEsol and LAK (the meta-GGA of Lebeda, Aschebrock and Kümmel), all on one structure. The junction's potential comes from a slab of 78 atoms, with about 15 Å or more of each crystal, k-points that span 38 Å or more, a Gaussian smearing of 0.1 eV and no search for lower electronic states. Each crystal's potential comes from a bulk run of its own. The plane waves fade out smoothly around 480 eV in r²SCAN, 360 eV in PBEsol and 570 eV in LAK. The conductance per area, G, is averaged over the electrons' energies at 300 K, with the atoms at rest, and is summed over 1,214 inequivalent k-points in r²SCAN, which the program refined. With G₁ and G₂ the perfect crystals' ballistic conductances, the specific resistance is 1/G − (1/G₁ + 1/G₂)/2, a formula that takes the arriving electrons' directions to be randomised. 1 fΩ m² is 10⁻¹⁵ Ω m². Those sizes and methods are of the cell with 5.45 guests per nm². The clean boundary has the same cutoffs, in its own repeat.", "structure_found_by": "The clean boundary is flat, ordered and at 0 K. 932 trials on interatomic potentials, ranked by the learned potential PET-MAD, proposed its forms, at the crystal's own composition. r²SCAN relaxed the best in a periodic bicrystal, whose boundaries are about 14 Å apart, and this is the lowest that ended soundly, or the simplest that ties with it. It was then set between two perfect crystals at r²SCAN's lattice, which were held at the offset of that bicrystal's grains, and r²SCAN relaxed the 21 Å between them again, in a slab with about 7 Å or more of each. At 1.36 guests per nm², a learned potential proposed the guest's sites, r²SCAN relaxed 5 of them, and the lowest sound one was taken. Each denser cell starts from that site in a smaller repeat, with no new search, so it needn't be the lowest form at its coverage, and whether it would form wasn't calculated. Every cell was relaxed as a bicrystal with guests at one of its two boundaries, whose grains could part and slide, and then between perfect crystals as the clean one was. The guests are an ordered array, and not a random one. The dilute guest had no moment over 0.1 μB, so no cell has spin.", "tests": "On 15 ordered grain boundaries in 11 conductors, 25 Å of each crystal in the slab changed the resistance by at most 0.5%. Relaxing a region about 10 Å thicker around each of those boundaries changed its resistance by at most 2%. As a second code, SIESTA with TBtrans repeated 200 of our smaller ordered boundaries in PBEsol, on the same structures and by the same formula. Of those, 95 had a guest, and 183 were drawn at random. It gave no result on 2 more. Our DFT code's whole resistance differed from SIESTA's by a median 1.3%, and by at most 20%. In seven null tests, in which the guest was the host's own atom in a shaken supercell, the resistance came within 1.5% of the clean boundary's, and our margin for a real change is twice that. Without the refined run, what the guests add in the main method moved by a median 0.2% of the clean boundary's resistance, and by at most 3%, in 51 cells of 19 cases. A null test at copper's coherent twin was then 3.6% off, so without that run the margin is 7% at a boundary that reflects under a tenth.", "lab_check": "We found no usable measurement of what a known amount of an impurity adds to a boundary's resistance. On elemental metals' clean boundaries this method missed its lab check, as in earlier studies, since real polycrystals resisted up to several times as much.", "the_dilute_site": {"about": "In r²SCAN, PBEsol and RPBE, on r²SCAN's structures, scaled to each method's lattice, at a fixed length and at 0 K. A negative energy favours the boundary over the guest's lowest such site in the bulk. In 20 tests, twice the area moved such an energy by about 0.04 eV on average (3 to 6% of the mean size), and by 0.2 eV at most. The lab check above isn't of these energies.", "sort": "in place of Ni", "distance_from_the_boundary's_plane_A": 0.32, "segregation_energy_eV": {"r²SCAN": -0.31, "PBEsol": -0.29, "RPBE": -0.27}}, "by_coverage": [{"guests_per_nm2": 1.36, "guests'_spacing_along_their_rows_and_between_those_A": [8.6, 8.6], "doubts": ["Some of these results are doubtful; see the notes after them."], "results": {"r²SCAN": {"specific_resistance_fOhm_m2": 0.844, "conductance_per_fOhm_m2": 0.5475, "perfect_crystal's_ballistic_conductance_per_fOhm_m2": 1.02, "percent_of_channels_reflected": 46.2, "program's_estimate_of_the_k_sum's_error_in_the_conductance_percent": 0.7}, "PBEsol": {"specific_resistance_fOhm_m2": 0.806, "conductance_per_fOhm_m2": 0.5602, "perfect_crystal's_ballistic_conductance_per_fOhm_m2": 1.02, "percent_of_channels_reflected": 45.2, "program's_estimate_of_the_k_sum's_error_in_the_conductance_percent": 0.7}, "LAK": {"specific_resistance_fOhm_m2": 0.882, "conductance_per_fOhm_m2": 0.5353, "perfect_crystal's_ballistic_conductance_per_fOhm_m2": 1.01, "percent_of_channels_reflected": 47.2, "program's_estimate_of_the_k_sum's_error_in_the_conductance_percent": 0.8}}, "clean_boundary's_specific_resistance_fOhm_m2": {"r²SCAN": 0.817, "PBEsol": 0.783, "LAK": 0.851}, "added_resistance_fOhm_m2": {"r²SCAN": 0.027, "PBEsol": 0.024, "LAK": 0.031}, "added_as_percent_of_the_clean": {"r²SCAN": 3, "PBEsol": 3, "LAK": 4}, "agreement": "All 3 methods with a value have it raise the resistance, by 3% to 4%.", "in_r²SCAN": {"guest's_neighbours_within_1.25_times_its_shortest_bonds_A": {"Ni": [2.45, 2.45, 2.69, 2.87, 2.87, 2.91], "Al": [2.45, 2.45, 2.5, 2.5, 2.57, 2.7]}, "widening_over_the_clean_boundary_A": 0.02, "grains'_slide_from_the_start_A": 0.0, "largest_change_in_a_distance_under_3.5_A_from_the_start_A": 0.01, "guest's_Bader_charge_e": -1.12}, "notes_on_the_results": {"doubts": ["In r²SCAN and PBEsol and LAK this cell or the clean one lacks the second, refined self-consistent run, so their difference is less sure."]}}, {"guests_per_nm2": 2.73, "guests'_spacing_along_their_rows_and_between_those_A": [5.7, 6.4], "doubts": ["Some of these results are doubtful; see the notes after them."], "results": {"r²SCAN": {"specific_resistance_fOhm_m2": 0.864, "conductance_per_fOhm_m2": 0.5417, "perfect_crystal's_ballistic_conductance_per_fOhm_m2": 1.02, "percent_of_channels_reflected": 46.8, "program's_estimate_of_the_k_sum's_error_in_the_conductance_percent": 0.7}, "PBEsol": {"specific_resistance_fOhm_m2": 0.825, "conductance_per_fOhm_m2": 0.5548, "perfect_crystal's_ballistic_conductance_per_fOhm_m2": 1.02, "percent_of_channels_reflected": 45.8, "program's_estimate_of_the_k_sum's_error_in_the_conductance_percent": 0.7}, "LAK": {"specific_resistance_fOhm_m2": 0.903, "conductance_per_fOhm_m2": 0.5296, "perfect_crystal's_ballistic_conductance_per_fOhm_m2": 1.01, "percent_of_channels_reflected": 47.8, "program's_estimate_of_the_k_sum's_error_in_the_conductance_percent": 0.7}}, "clean_boundary's_specific_resistance_fOhm_m2": {"r²SCAN": 0.817, "PBEsol": 0.783, "LAK": 0.851}, "added_resistance_fOhm_m2": {"r²SCAN": 0.047, "PBEsol": 0.042, "LAK": 0.052}, "added_as_percent_of_the_clean": {"r²SCAN": 6, "PBEsol": 5, "LAK": 6}, "agreement": "All 3 methods with a value have it raise the resistance, by 5% to 6%.", "in_r²SCAN": {"guest's_neighbours_within_1.25_times_its_shortest_bonds_A": {"Ni": [2.46, 2.46, 2.7, 2.86, 2.86, 2.9], "Al": [2.46, 2.46, 2.51, 2.51, 2.57, 2.69]}, "widening_over_the_clean_boundary_A": 0.03, "grains'_slide_from_the_start_A": 0.01, "largest_change_in_a_distance_under_3.5_A_from_the_start_A": 0.08, "guest's_Bader_charge_e": -1.11}, "notes_on_the_results": {"doubts": ["In r²SCAN and PBEsol and LAK this cell or the clean one lacks the second, refined self-consistent run, so their difference is less sure."]}}, {"guests_per_nm2": 5.45, "guests'_spacing_along_their_rows_and_between_those_A": [2.9, 6.4], "doubts": ["Some of these results are doubtful; see the notes after them."], "results": {"r²SCAN": {"specific_resistance_fOhm_m2": 0.908, "conductance_per_fOhm_m2": 0.5287, "perfect_crystal's_ballistic_conductance_per_fOhm_m2": 1.02, "percent_of_channels_reflected": 48.0, "program's_estimate_of_the_k_sum's_error_in_the_conductance_percent": 0.7}, "PBEsol": {"specific_resistance_fOhm_m2": 0.868, "conductance_per_fOhm_m2": 0.5416, "perfect_crystal's_ballistic_conductance_per_fOhm_m2": 1.02, "percent_of_channels_reflected": 47.0, "program's_estimate_of_the_k_sum's_error_in_the_conductance_percent": 0.7}, "LAK": {"specific_resistance_fOhm_m2": 0.948, "conductance_per_fOhm_m2": 0.5172, "perfect_crystal's_ballistic_conductance_per_fOhm_m2": 1.01, "percent_of_channels_reflected": 49.0, "program's_estimate_of_the_k_sum's_error_in_the_conductance_percent": 0.7}}, "clean_boundary's_specific_resistance_fOhm_m2": {"r²SCAN": 0.817, "PBEsol": 0.783, "LAK": 0.851}, "added_resistance_fOhm_m2": {"r²SCAN": 0.091, "PBEsol": 0.085, "LAK": 0.097}, "added_as_percent_of_the_clean": {"r²SCAN": 11, "PBEsol": 11, "LAK": 11}, "agreement": "All 3 methods with a value have it raise the resistance, by 11%.", "in_r²SCAN": {"guest's_neighbours_within_1.25_times_its_shortest_bonds_A": {"Ni": [2.47, 2.47, 2.69, 2.87], "Al": [2.48, 2.48, 2.52, 2.52, 2.58, 2.72], "Cu": [2.86, 2.86]}, "widening_over_the_clean_boundary_A": 0.07, "grains'_slide_from_the_start_A": 0.01, "largest_change_in_a_distance_under_3.5_A_from_the_start_A": 0.06, "guest's_Bader_charge_e": -1.1}, "notes_on_the_results": {"doubts": ["In r²SCAN and PBEsol and LAK this cell or the clean one lacks the second, refined self-consistent run, so their difference is less sure."]}}], "the_boundary": {"about": "In r²SCAN, for the clean boundary in the periodic bicrystal. A bond joins unlike atoms within 3.1 Å. An atom is disturbed if its neighbours lie, as a root mean square, over a tenth of the shortest bond from their places in either grain.", "lattice_constants_A": [2.864, 2.864, 2.864], "energy_J_m2": 1.189, "excess_volume_A3_per_A2": 0.34, "repeat's_area_A2": 18.3, "the_boundary's_plane_is": "no mirror or glide plane", "disturbed_atoms_per_nm2": 43.6, "net_bonds_missing_per_nm2": 27.3, "shortest_distances_A": {"bicrystal": {"Al–Al": 2.8, "Al–Ni": 2.37, "Ni–Ni": 2.48}, "bulk": {"Al–Al": 2.86, "Al–Ni": 2.48, "Ni–Ni": 2.86}}}, "structure_at_5.45_guests_per_nm2": {"guest's_place_among_the_atoms_between_counted_from_0": 15, "repeat_in_the_plane_A": [[2.8638, 0.0, 0.0], [0.0, 6.4036, 0.0]], "lower_crystal": {"fills_the_heights_below_A": 4.272, "vectors_A": [[2.8638, 0.0, 0.0], [0.0, 6.4036, 0.0], [0.0, -2.5614, 1.2807]], "atoms_A": [["Ni", -0.718, 4.894, 5.232], ["Al", 0.714, 4.254, 7.153]]}, "atoms_between_A": [["Al", 0.714, 2.972, 4.59], ["Ni", 2.146, 4.892, 5.225], ["Al", 0.714, 0.404, 5.883], ["Ni", 2.146, 2.328, 6.497], ["Al", 0.714, 4.256, 7.153], ["Ni", 2.146, 6.172, 7.822], ["Al", 0.714, 1.701, 8.42], ["Ni", 2.146, 3.629, 9.076], ["Al", 0.714, 5.526, 9.747], ["Ni", 2.146, 1.069, 10.337], ["Al", 0.714, 2.986, 10.982], ["Ni", 2.146, 4.865, 11.741], ["Al", 0.715, 0.413, 12.225], ["Ni", 2.147, 2.29, 12.839], ["Al", 0.715, 4.096, 13.685], ["Cu", 2.147, 6.124, 14.123], ["Al", 2.148, 2.043, 15.249], ["Ni", 0.716, 0.211, 16.077], ["Al", 2.148, 4.668, 16.416], ["Ni", 0.716, 2.771, 17.141], ["Al", 2.148, 0.85, 17.873], ["Ni", 0.716, 5.283, 18.417], ["Al", 2.148, 3.403, 19.078], ["Ni", 0.716, 1.506, 19.755], ["Al", 2.148, 5.969, 20.361], ["Ni", 0.717, 4.064, 20.984], ["Al", 2.149, 2.139, 21.667], ["Ni", 0.717, 0.203, 22.284], ["Al", 2.149, 4.686, 22.929], ["Ni", 0.717, 2.764, 23.59], ["Al", 2.149, 0.841, 24.21], ["Ni", 0.717, 5.326, 24.862]], "upper_crystal": {"fills_the_heights_above_A": 25.177, "vectors_A": [[-2.8638, 0.0, 0.0], [0.0, -6.4036, 0.0], [0.0, 2.5614, 1.2807]], "atoms_A": [["Ni", 3.581, 1.485, 19.734], ["Al", 2.149, 2.126, 21.655]]}}, "run_times": ["r²SCAN relaxation between two leads, in our DFT code (54 atoms): 8 s on one H200.", "r²SCAN relaxation of a bicrystal and its third vector, in our DFT code, 4 runs (88 to 176 atoms): 36 to 214 s each on 32 vCPUs (AMD EPYC, Intel Xeon).", "r²SCAN relaxation between two leads, in our DFT code, 3 runs (54 to 216 atoms): 51 to 439 s each on 32 vCPUs (AMD EPYC, AMD EPYC 9755, Intel Xeon).", "r²SCAN transmission in our DFT code (312 atoms): 309 s on one H100.", "PBEsol transmission in our DFT code (312 atoms): 254 s on one H100.", "LAK transmission in our DFT code, 2 runs (78 to 312 atoms): 55 to 822 s each on one H100.", "r²SCAN transmission in our DFT code, 3 runs (78 to 156 atoms): 603 to 1,261 s each on 32 vCPUs (AMD EPYC, AMD EPYC 9755).", "PBEsol transmission in our DFT code, 3 runs (78 to 156 atoms): 381 to 2,597 s each on 32 vCPUs (Intel Xeon).", "LAK transmission in our DFT code, 2 runs (78 to 156 atoms): 910 to 1,454 s each on 32 vCPUs (AMD EPYC).", "r²SCAN relaxation of a bicrystal and its third vector, in our DFT code, 2 runs (44 atoms): 28 to 123 s each on 16 vCPUs (Intel Xeon, Intel Xeon 6975P-C)."]}